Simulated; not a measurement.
{"formula": "BaLaAg4", "space_group": "Pmmm", "property": "relaxed structure and formation energy", "method": {"name": "r²SCAN", "program": "dft", "known_error": "On alloys and other crystals with few anions or none in our tests, it missed measured formation enthalpies by 0.05 eV per atom and volumes by 1.5% on average. Its competing phases and elements may have used any of our builds. Put on one zero, their energies agreed within 0.13 meV per atom in nine of ten, but about one magnetic run in fifty ended in another state."}, "notes": ["A learned potential took the relaxation's first steps, and DFT finished it. No distortion of lower symmetry was looked for, except any that an order of spins or orbitals brings, so the crystal may be unstable against one.", "The hull is built from a list of measured and predicted phases of these elements, in the same method. Most of those were relaxed by a learned potential and then loosely by DFT, which in a few left the potential's cell as it was.", "In our tests the cohesive energies of 22 transition metals missed by 0.4 eV per atom on average, and a compound carries its elements' errors in proportion.", "The states at the Fermi level are averaged over about 0.1 eV.", "A label such as Ag1 counts that element's sites, in the structure's order.", "The formation energy is relative to bcc Ba, double hcp La and fcc Ag.", "Our list of phases has no other structure of this formula, so none was compared."], "structure": {"cell": {"a": 3.975, "b": 4.831, "c": 8.41}, "sites": [["Ba", "1a", 0, 0, 0], ["La", "1g", 0, 0.5, 0.5], ["Ag", "2s", 0.5, 0, 0.3391], ["Ag", "2t", 0.5, 0.5, 0.1744]], "relaxed_in": "r²SCAN", "before_relaxation": {"source": "a calculated one from the Alexandria database", "space_group": "Pmmm", "cell": {"a": 3.956, "b": 4.944, "c": 8.445}, "sites": [["Ba", "1a", 0, 0, 0], ["La", "1g", 0, 0.5, 0.5], ["Ag", "2s", 0.5, 0, 0.338], ["Ag", "2t", 0.5, 0.5, 0.1762]]}}, "values": {"formation_energy_eV_per_atom": -0.255, "energy_above_hull_meV_per_atom": 40, "cohesive_energy_eV_per_atom": 3.16, "band_gap_eV": 0.0, "states_at_fermi_level_per_eV_per_atom": 0.79, "unenhanced_sommerfeld_coefficient_mJ_per_K2_per_mol_of_atoms": 1.87, "density_g_per_cm3": 7.28, "volume_Å3_per_atom": 26.91, "magnetic_order": "none", "dimensions_of_bonding": 3, "is_polar": false, "nearest_neighbours_Å": {"Ag–Ag": 2.71, "La–Ag": 3.38, "Ba–Ag": 3.45}, "neighbours": {"Ba": "12 Ag (8 at 3.45 and 4 at 3.48 Å) and 2 Ba at 3.97 Å", "La": "12 Ag (4 at 3.38 and 8 at 3.41 Å) and 2 La at 3.97 Å", "Ag1": "3 Ag (1 at 2.71 and 2 at 2.78 Å), 4 La at 3.41 Å and 2 Ba at 3.48 Å", "Ag2": "3 Ag (2 at 2.78 and 1 at 2.93 Å), 2 La at 3.38 Å and 4 Ba at 3.45 Å"}, "lowest_mixture_of_other_formulas": [{"formula": "BaAg2", "space_group": "P6/mmm", "share_of_atoms": 0.5, "formation_energy_eV_per_atom": -0.291, "structure_is_from": "the Materials Project"}, {"formula": "LaAg2", "space_group": "Imma", "share_of_atoms": 0.5, "formation_energy_eV_per_atom": -0.3, "structure_is_from": "the Materials Project"}], "energy_above_that_mixture_meV_per_atom": 40}, "notes_on_the_results": {"notes": ["The BaAg₂ in the mixture lies 7 meV per atom below a measured form, which is in space group Imma (COD 2009180).", "No lower state came from starting with parallel or opposed spins. The first, coarse run had moments, which died in the relaxation."]}, "run_times": {"relaxation_and_ground_state": ["The learned potential PET-MAD, first guess at the structure, which DFT may not use (6 atoms): 14 s on 4 vCPUs (AMD EPYC).", "r²SCAN single point, 13 runs: from 8 s (6 atoms, 210 k-points, light settings) to 49 s (12 atoms, 120 k-points, spin-polarised, light settings) on 4 vCPUs (AMD EPYC), summing to 4.2 min.", "r²SCAN single point (12 atoms, 135 k-points, spin-polarised, light settings): 11 s on 16 vCPUs (AMD EPYC).", "r²SCAN relaxation, 2 runs (6 atoms, 252 k-points, spin-polarised, 5 steps): 14 s each on 16 vCPUs (AMD EPYC).", "r²SCAN single point with band energies (6 atoms, 280 k-points, bands at 250 k-points): 9 s on 16 vCPUs (AMD EPYC).", "Together these used 31 vCPU-minutes."]}}